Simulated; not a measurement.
{"step": "SiHF2* → SiHF* + F*", "face": "tetragonal WSi₂(112)", "about": "Part of a network of reactions for the thermal atomic layer deposition of WSi2 on itself. The slab was cut from the crystal at rev-vdW-DF2's lattice (a = 3.226, c = 7.858 Å), and is 8.4 Å thick, with its lowest 57% of atoms held and Si outermost. In rev-vdW-DF2 it had the lowest surface energy of 19 endings of 9 low-index faces that aren't polar, each in its smallest cell, at chemical potentials midway between those of the film's equilibria with its two neighbouring solids. In rev-vdW-DF2's tests of this slab with Cl, CO and an adatom, a finer k-mesh than the energies' moved an energy of adsorption by up to 0.005 eV (0.3%), a wider cell (where the site was the same) by 0.04 eV (2.4%), and more held layers by 0.09 eV (5.5%), where the percentages are of those energies' mean size. Its outer atoms shift off their symmetric places, in patterns that lie within 0.02 eV a cell of one another. The film is taken to be this form of the crystal, though it may grow in another, or be amorphous.", "method": "Plane-wave PAW DFT in our DFT code. rev-vdW-DF2 made the structures and vibrations, from starts that learned potentials proposed, and r²SCAN+rVV10, optB88-vdW and RPBE are single points on those structures. optB88-vdW is close kin to rev-vdW-DF2, so their agreement shows little, and RPBE has no dispersion, so it binds large fragments too weakly. A star marks what is adsorbed. Each fragment is alone in its cell on a clean face, where a film that grows is crowded and rough. Energies are electronic, with no zero-point energy unless they say so. The slab is W24Si60, with its lowest 48 atoms held, in a cell of 1.24 nm² by 25 Å, with a dipole correction. Its k-mesh is 2×2 shifted for structures and 3×3 for energies, which are extrapolated from a Gaussian smearing of 0.2 eV. Each energy had a search for lower electronic states. rev-vdW-DF2's also tested for a magnet, and the other methods have spin only where it found one. Wavenumbers are with the slab held still, so by the reduced mass the stretch of a bond to one of its atoms is too low, by up to about half where that atom is much the lighter. Reactants and products are each at their lowest found, and apart, from runs that aren't among those timed here. Atoms count as bonded within 1.22 times the sum of their covalent radii plus 0.1 Å, and hollows of different stacking aren't told apart.", "search": "The learned potential PET-MAD began 18 scans and 40 guesses with the bonds half made, and refined the lowest, which it also tried at 24 other places. Another learned potential climbed from 32 copies of the lowest tops. A second search began from a low pose of SiHF2* that DFT had relaxed, and DFT also tried pulling that apart. DFT tried 1 of the lowest paths, and a lower one may exist. Moves between sites and conformers are taken to be faster than the step. One calculator jumped between all these structures, which is the likely cause of any warning on its trajectory's energy.", "known_errors": ["Against 15 barriers of small molecules on Ru, Rh, Ir and NiAl, derived from measurements (three are those of functionals that match molecular beams, one of them RPBE), the mean absolute error was 0.41 eV (46% of the mean size) in rev-vdW-DF2, 0.50 (55%) in r²SCAN+rVV10, 0.35 (39%) in optB88-vdW and 0.16 (18%) in RPBE. On average rev-vdW-DF2 put the 7 from the gas 0.56 eV (77%) too low, the 5 splittings on the surface 0.29 eV (31%) too low and the 3 recombinations 0.28 eV (22%) too high. In rev-vdW-DF2, 29 differences between them of over 0.2 eV (0.87 on average) were 58% off, and 86% had the right sign. So rev-vdW-DF2 missed our pass mark (0.2 eV and 25%, with differences under 50% off and 85% right in sign). RPBE met it. Trends between faces are barely tested. No measured case had a halogen, a precursor or a large ligand, or was on Mo or a silicide.", "A random 162 steps were searched again on PET-MAD alone, about three times as hard and from another seed. In rev-vdW-DF2 its top was over 0.1 eV lower (about 14% of a typical barrier) in 24, and that much higher in 11. Only 10 of the lower ones were converged saddles that lead to the products, and those were at most 0.5 eV lower.", "As a test of the program alone, VASP made r²SCAN+rVV10 single points on the same structures for 1099 steps of smaller fragments without spin. Its barriers differed from our DFT code's by a mean 0.004 eV (0.6% of their mean size), and by at most 0.03."], "outcome": "On the lowest proposed path DFT found no saddle, and its start relaxed straight to the products. The top is no stationary point: DFT relaxed it with its reacting coordinates held where PET-MAD's path was highest, and with springs on any other bond within the adsorbate that was about to part.", "reaction_energy_eV": {"rev-vdW-DF2": -0.25, "r²SCAN+rVV10": -0.34, "optB88-vdW": -0.18, "RPBE": -0.08, "range": "0.26 eV, 122% of their mean size (0.16 eV without RPBE)", "signs": "agree"}, "in_rev-vdW-DF2": {"apart": {"SiHF2*": "Si to 1 Si", "F*": "F to 1 Si", "SiHF*": "Si to 1 Si and 1 W"}, "along_the_path": {"top": {"eV_against_the_top_on_the_structures_mesh": 0.0, "parting_Si2–F4_Å": 1.99, "bonded": "Si to 2 Si and 1 W; F to 1 Si"}, "after": {"eV_against_the_top_on_the_structures_mesh": -0.2, "parting_Si2–F4_Å": 2.88, "bonded": "Si to 2 Si and 1 W; F to 1 Si"}}, "at_the_top": {"bonds_to_the_slab_Å": {"Si2–W(s)": [2.46], "Si2–Si(s)": [2.63, 2.79], "F4–Si(s)": [1.78]}, "own_bonds_Å": {"F1–Si2": 1.62, "Si2–H3": 1.49, "Si2–F4": 1.99}, "bader_charge_e": -0.59, "bader_charges_e": {"F1": -0.86, "Si2": 1.79, "H3": -0.64, "F4": -0.89}, "work_function_eV": {"clean": 4.63, "with_it": 4.77}, "d_band_centre_of_the_bonded_atoms_when_clean_eV": -0.31, "largest_move_of_a_slab_atom_Å": 0.69, "wavenumbers_cm-1": "51 104 138 143 193 244 333 457 722 815 831 2136", "structure_Å": "F1 0.00 0.00 2.43; Si2 -0.12 -1.07 1.23; H3 0.43 -2.33 1.81; F4 -1.97 -1.64 1.67; W(s) -0.40 -0.41 -1.13; Si(s) 2.06 -1.22 -0.51; Si(s) -2.33 -1.67 -0.07"}}, "doubts": ["Some of these results are doubtful; see the notes after them."], "notes_on_the_results": {"doubts": ["SiHF* moves distant atoms of the slab by up to 0.45 Å, so its energy may include a change of the face itself.", "The top moves distant atoms of the slab by up to 0.47 Å, so its energy may include a change of the face itself."]}, "run_times": ["a search for a fragment's poses with the learned potential PET-MAD (88 atoms): 1,005 s on 16 vCPUs (AMD EPYC).", "a search for a step's saddles with the learned potential PET-MAD, 2 runs (88 atoms): 1,097 to 1,644 s each on 16 vCPUs (AMD EPYC, Intel Xeon).", "rev-vdW-DF2 search for a saddle and its ends in our DFT code, with the learned potential PET-MAD choosing the steps, 3 runs (88 atoms): 491 to 2,388 s each on 16 vCPUs (AMD EPYC, Intel Xeon).", "rev-vdW-DF2 relaxation of a slab in our DFT code (84 atoms): 26 s on 16 vCPUs (AMD EPYC).", "rev-vdW-DF2 single point on a slab in our DFT code, with a search for lower electronic states, 3 runs (84 to 88 atoms): 16 to 260 s each on 16 vCPUs (AMD EPYC).", "r²SCAN+rVV10 single point on a slab in our DFT code, with a search for lower electronic states, 2 runs (84 to 88 atoms): 82 to 146 s each on 16 vCPUs (AMD EPYC).", "optB88-vdW single point on a slab in our DFT code, with a search for lower electronic states, 2 runs (84 to 88 atoms): 29 to 49 s each on 16 vCPUs (AMD EPYC).", "RPBE single point on a slab in our DFT code, with a search for lower electronic states, 2 runs (84 to 88 atoms): 19 to 37 s each on 16 vCPUs (AMD EPYC).", "searches for saddles and their ends with a learned potential, and not DFT (88 atoms): 19 s on one shared H100.", "rev-vdW-DF2 force constants of an adsorbate by finite differences in our DFT code (88 atoms): 360 s on 16 vCPUs (AMD EPYC)."]}